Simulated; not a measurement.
{"formula": "Ba3YZr2O9", "space_group": "P-3m1", "property": "magnetic ordering temperature, exchange couplings and magnons", "method": {"name": "r²SCAN linear response, with a classical Monte Carlo", "program": "The DFT code and UppASD 6.0.2"}, "notes": ["These values belong to the calculated collinear order, which may well not be the real one, and another order would have others.", "The spins are turned slightly, with all the electrons free to relax, and the energy is mapped on E = −Σ J e·e over pairs of unit vectors, so a positive J favours parallel spins.", "The Curie–Weiss temperature is much rougher than an ordering temperature, and can have the wrong sign where couplings compete.", "A coupling's neighbours are the number of such pairs that an atom of its first site has, on average.", "An element's sites are numbered as they come in the structure.", "The remaining notes are on the crystal's structure and ground state.", "r²SCAN can give a metal moments that are too large, or that the real one lacks, and can choose the wrong order."], "caution": "Some of these results are doubtful; see the notes after them.", "structure": {"cell": {"a": 6.046, "c": 7.419}, "sites": [["Ba", "1a", 0, 0, 0], ["Ba", "2d", "1/3", "2/3", 0.3339], ["Y", "1b", 0, 0, 0.5], ["Zr", "2d", "1/3", "2/3", 0.8361], ["O", "3e", 0.5, 0, 0], ["O", "6i", 0.1722, 0.8278, 0.6758]], "relaxed_in": "r²SCAN", "starting_structure": "a calculated one from the Alexandria database"}, "values": {"curie_temperature_K": 66, "mean_field_temperature_K": 91, "curie_weiss_temperature_K": 91, "model_keeps_the_order": true, "magnon_bandwidth_meV": 644, "spin_wave_stiffness_meV_Å2": 533, "exchange_stiffness_pJ_per_m": 0.89, "mean_spins_with_what_they_induce_μB": {"O1": 0.09, "O2": 0.12}, "chief_couplings": [{"pair": "O2–O2", "distance_Å": 2.92, "neighbours": 2, "J_meV": 3.07}, {"pair": "O2–O2", "distance_Å": 3.12, "neighbours": 2, "J_meV": 2.33}, {"pair": "O2–O2", "distance_Å": 3.17, "neighbours": 2, "J_meV": 1.76}, {"pair": "O2–O2", "distance_Å": 5.91, "neighbours": 2, "J_meV": 1.53}, {"pair": "O1–O2", "distance_Å": 2.96, "neighbours": 4, "J_meV": 2.27}, {"pair": "O1–O2", "distance_Å": 4.19, "neighbours": 2, "J_meV": 1.7}, {"pair": "O1–O2", "distance_Å": 4.26, "neighbours": 4, "J_meV": 1.3}, {"pair": "O1–O1", "distance_Å": 3.02, "neighbours": 4, "J_meV": 1.28}]}, "ground_state": {"method": "r²SCAN", "program": "dft", "energy_above_hull_meV_per_atom": 60, "magnetic_order": "ferromagnetic", "kind_of_order_is_decided_in_this_method": false}, "notes_on_the_results": {"notes": ["No d or f shell in it has a moment of over 0.25 μB, so the model takes the atoms with the largest moments for its spins. Such moments needn't act as rigid spins, so its temperatures may be far off.", "An oxide or a halide without a gap is often a false metal, whose couplings can be far from the real crystal's.", "In this calculation it is a metal.", "All of one atom's couplings add up to: O1 +20.0, O2 +25.0 meV. The model fades them out between 12 and 24 Å, and each sum is of the faded ones, though the chief couplings are given whole.", "In the model this order is stable against every small turn, so no spiral, canting or other order lies lower.", "Moments this small change their size as they turn, which the model leaves out, so the temperatures may be wrong by a factor of two or more. Couplings that oppose this order cancel 41% of those that favour it. The Monte Carlo's figure is sensitive to errors in that share.", "The magnons are from linear spin-wave theory without anisotropy. The higher magnons would be broadened by the electrons' spin flips. The model holds these small moments at a fixed size, so its magnons may be far off.", "The response is on a k-mesh of 448 points, with a smearing of 0.1 eV.", "A metal's distant couplings converge slowly. In our test on 142 metals of up to 16 atoms, by the force theorem, a k-mesh 1.5 times as fine, with the couplings faded out by 36 Å, changed the mean-field temperature by a median 1%. It changed those stiffnesses and magnon speeds that we would give as values by a median 3%, and one in ten by over 14%, and it reversed the order's stability against small turns in 9 of the metals.", "The remaining notes are on the crystal's structure and ground state.", "The magnetic order is undecided, since the lowest states are too close to rank with confidence.", "The ground state's Fermi level lies about 0.2 eV below a gap of about 4.2 eV, with 1 hole between them for every 15 atoms. The crystal's carriers and moments are those of holes in its anions' p bands. A functional without exact exchange spreads such holes too far, and so can a hybrid on the same symmetric structure. A real crystal would probably trap them, on single anions or in bonds between two, and not be a magnetic metal."]}, "run_times": {"this_property": ["r²SCAN single point (15 atoms, 100 k-points, spin-polarised, light settings): 16 s on 4 vCPUs (AMD EPYC).", "r²SCAN single point with exchange couplings (15 atoms, 448 k-points, spin-polarised): 6.1 min on 8 vCPUs (Intel Xeon).", "UppASD, classical Heisenberg Monte Carlo temperature scan with the model's ground state and spin waves (9 spins and 10,017 couplings per cell, supercells of some thousands of spins): 5.2 min on 4 vCPUs (AMD EPYC).", "Together these used 71 vCPU-minutes."]}}